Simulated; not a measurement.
{"molecule": "ScEt2(OH)", "what": "How diethyl(hydroxo)scandium ionises, takes up an electron and breaks into ions, in the gas", "formula": "C4H11OSc", "ligands": {"Et": "ethyl", "OH": "hydroxo"}, "about": "Each species is calculated as one molecule in vacuum, in its lowest form found. Molecules are chosen to fill series, and some have never been made.", "note": "ScEt2(OH) has 2 further Sc–C contacts at a bonding distance (2.58 Å) and 2 further Sc–H contacts at a bonding distance (2.21 Å).", "series": ["The ions of MEt2(OH), in the gas", "The ions of Sc(OH)X2, in the gas", "The ions of ScEt2X, in the gas", "The ions of ScEt₃₋ₙ(OH)ₙ, in the gas", "Ions by the loss of Et from MEt2(OH), in the gas", "Ions by the loss of X from Sc(OH)X2, in the gas", "Ions by the loss of Et from ScEt2X, in the gas", "Ions by the loss of OH from MEt2(OH), in the gas", "Ions by the loss of OH from Sc(OH)X2, in the gas", "Ions by the loss of X from ScEt2X, in the gas"], "method": {"program": "PySCF 2.15.1, with density fitting. Our own code converges most of its orbitals, by direct minimisation, moves the atoms, and does some of its sums in a faster order.", "structures": "Relaxed in ωB97X-D3(BJ) and def2-TZVP (def2-SVP on C and H past 12 atoms), with core potentials beyond Kr, and with diffuse s and p functions for an anion. Differences of its forces gave the harmonic vibrations. Hirshfeld's charges and spins rest on spherical, spin-restricted Hartree–Fock atoms in their ground configurations, with fractional fillings.", "search": "A neutral's shapes, conformers and spins were searched with the learned potential OrbMol-v2, and then with DFT. Each ion was relaxed in its likely spins, first in def2-SVP, from the neutral's structure, from forms that the potential proposed and, with up to 8 atoms, from stretched and bent ones. It's the lowest form that any start reached, even if its bonds changed. Other isomers weren't searched for, and may lie lower.", "energies": "Differences of single points on those structures, with all electrons and scalar relativity (X2C), in x2c-TZVPPall with diffuse s, p and d functions (on H, x2c-TZVPall with a diffuse s). Each electronic state is the lowest found in ωB97X-D3(BJ), and the other methods start from it. Open shells are unrestricted, and so is a singlet where that was found to lower it. The main method is ωB97M-V, whose VV10 term is added after convergence, and B2GP-PLYP is a double hybrid. Each species has the spin that is lowest in ωB97M-V, unless all three other functionals put another lower. PBE0, and r²SCAN more so, tend to spread a hole or an extra electron too widely, which makes such ions too stable. An anion counts only if it holds its electron, in ωB97M-V and at its own structure, since the energy of one that doesn't depends on the basis.", "CCSD(T)": "On BHandHLYP's determinant of the same state, in x2c-QZVPPall with diffuse s to f functions (on H, x2c-TZVPPall with diffuse s and p). The empty orbitals are cut to the natural ones with fillings over about 10⁻⁴, and MP2 adds the rest. The valence is correlated, with the outer core of groups 1 to 12 and the filled d shell of groups 13 and 14. It isn't extrapolated to a complete basis.", "shared_terms": "Every method's value includes the same spin–orbit shift, from two-component X2C with Boettger's screening, in a split-valence basis, with 30% exact and 70% non-collinear Slater exchange, whose spin part is scaled where a transition metal's spin would otherwise change. In tests that scaling itself lowered a state by up to 0.14 eV (2% of an ionisation energy), and which states had it isn't recorded. The shift can also miss much of a degenerate level's lowering, which matters most in small radicals of heavy metals. Adiabatic values and thresholds are for 0 K, with the same unscaled zero-point energies. Vertical ones have none. An affinity is positive where the anion lies below the neutral.", "neutrals_whose_search_was_refined_in_PBE0-D3(BJ)_in_dft": ["ScEt2(OH)", "C2H5", "ScEt2", "OH"]}, "checks_against_measurements": ["On 24 measured vertical ionisation energies of transition metals' compounds (d⁰ and d¹⁰ halides and oxides, metallocenes and two carbonyls), ωB97M-V is off by a mean of 0.22 eV (2.3%), which passes the limit of 5% that was set beforehand, as do its trends. It had no case like this one, so this counts as unchecked.", "On 23 measured adiabatic ionisation energies of transition metals' compounds (small oxides, carbonyls, Cp compounds and three monofluorides), ωB97M-V is off by a mean of 0.22 eV (2.9%), which passes the limit of 5% that was set beforehand, as do its trends. It had no case like this one, so this counts as unchecked.", "On 36 measured adiabatic electron affinities of transition metals' compounds (mostly oxides and carbonyls, with only two halides), ωB97M-V is off by a mean of 0.20 eV (9.8%), which passes the limit of 12% that was set beforehand, as do its trends. It had no case like this one, so this counts as unchecked.", "On 14 measured vertical detachment energies (two thirds of them of metal halides' closed-shell anions), ωB97M-V is off by a mean of 0.13 eV (2.7%), but that is too few to judge. It gave no value for 1 more. Its mean signed error is -2.0%, and its largest is 0.22 eV. Its differences between related molecules are 17% off, and 5 of the 5 that are clearly not zero have the right sign. The other methods' mean errors are PBE0-D3(BJ) 11.1% on 14, r²SCAN-D4 15.0% on 14, B2GP-PLYP-D3(BJ) 5.4% on 14, CCSD(T) 1.2% on 14.", "On 16 measured thresholds of dissociative ionisation (of halomethanes, three hydrides and three carbonyls), ωB97M-V is off by a mean of 0.25 eV (2.1%), which passes the limit of 3% that was set beforehand, as do its trends. It had no case like this one, so this counts as unchecked.", "Vertical affinities and the other thresholds have no check of their own."], "check_of_the_search": "120 of these molecules, of up to 25 atoms, were drawn at random and calculated again from other starts, with twice the search. Of 63 main-group ones, 59 kept their ionisation energies and adiabatic affinity within 0.05 eV (about 0.5% of an ionisation energy), and in 1 a value changed by over 0.2 eV or only one search found the ion. Of 57 with a transition metal, 54 kept their ionisation energies and adiabatic affinity within 0.05 eV (about 0.5% of an ionisation energy), and in none a value changed by over 0.2 eV or only one search found the ion.", "check_in_a_second_code": "Psi4 1.11 repeated ωB97M-V's single points for 56 small molecules drawn at random, from its own first guess and with no search for the electronic state. Of 99 adiabatic ionisation energies and affinities, 88 agree within 0.02 eV (about 0.2% of an ionisation energy, or 1% of an affinity), and 9 differ by over 0.1 eV. In 8 of those Psi4's total energies are the higher, as they would be if it stopped in a higher state. The median difference is 0.3 meV. ", "doubts": ["Some of these results are doubtful; see the notes after them."], "ionisation": {"vertical_ionisation_energy": {"eV": {"ωB97M-V": 8.07, "PBE0-D3(BJ)": 7.74, "r²SCAN-D4": 7.56, "B2GP-PLYP-D3(BJ)": 7.9, "CCSD(T)": 8.04}, "agreement": "They agree on its sign, and span 0.51 eV (6% of ωB97M-V's).", "of_which_eV": {"spin–orbit": 0.0}}, "adiabatic_ionisation_energy": {"eV": {"ωB97M-V": 7.31, "PBE0-D3(BJ)": 7.15, "r²SCAN-D4": 7.03, "B2GP-PLYP-D3(BJ)": 7.24, "CCSD(T)": 7.35}, "agreement": "They agree on its sign, and span 0.32 eV (4% of ωB97M-V's).", "of_which_eV": {"zero-point": -0.01, "spin–orbit": 0.0}}, "the_ion's_relaxation_from_the_neutral's_structure_in_ωB97M-V_eV": -0.74, "the_orbital_that_is_emptied_in_ωB97M-V": {"percent_on": {"C 2p": 68, "Sc 3d": 14, "H 1s": 7, "C 2s": 4, "beyond the free atoms' filled and partly filled shells": 4}, "rms_radius_Å": 2.0, "without_that_electron_it_is_a": "doublet"}}, "attachment": {"adiabatic_electron_affinity": {"the_ion_is": "rearranged", "eV": {"ωB97M-V": 0.24, "PBE0-D3(BJ)": 0.39, "r²SCAN-D4": 0.37, "B2GP-PLYP-D3(BJ)": 0.34, "CCSD(T)": 0.4}, "agreement": "They agree on its sign, and span 0.16 eV (67% of ωB97M-V's).", "of_which_eV": {"zero-point": 0.05, "spin–orbit": 0.0}}, "anion's_vertical_detachment_energy": {"the_ion_is": "rearranged", "eV": {"ωB97M-V": 0.63, "PBE0-D3(BJ)": 0.78, "r²SCAN-D4": 0.8, "B2GP-PLYP-D3(BJ)": 0.74, "CCSD(T)": 0.82}, "agreement": "They agree on its sign, and span 0.19 eV (30% of ωB97M-V's).", "of_which_eV": {"spin–orbit": 0.0}}, "the_extra_electron's_orbital_in_the_relaxed_anion_in_ωB97M-V": {"percent_on": {"Sc 4s": 34, "Sc 3d": 30, "beyond the free atoms' filled and partly filled shells": 30}, "rms_radius_Å": 2.5, "without_that_electron_it_is_a": "singlet"}, "notes": ["At the neutral's structure, ScEt2(OH)⁻ isn't bound in these calculations, so no vertical affinity is given.", "ScEt2(OH)⁻ has 2 stretched or broken Sc–H bonds (3.33, 3.43 Å).", "A spectrum is unlikely to show the adiabatic value, since that form is so unlike the neutral, and a barrier may lie between them."]}, "breaking": {"a_threshold_is": "The least energy that an electron has to bring, for two parts at rest in their lowest forms. An ion can appear later than that, since no barrier or rate of breaking is calculated, and attachment happens only at the molecule's resonances, which aren't calculated either. A negative threshold means that the step gives out energy. To break a bond into neutrals or an ion pair, an electron usually has to excite the molecule first, which can take several eV more than the energy given. Only the breaks that are listed were calculated, and another, such as one within a ligand or the loss of H2 or HX, may need less.", "breaks": [{"parts": [{"species": "ScEt(OH)", "name": "ethyl(hydroxo)scandium", "spins": {"ScEt(OH)": "doublet", "ScEt(OH)⁺": "singlet", "ScEt(OH)⁻": "singlet"}, "in_ωB97M-V_eV": {"adiabatic ionisation energy": 5.57, "adiabatic electron affinity": 0.71}}, {"species": "C2H5", "name": "ethyl radical", "spins": {"C2H5": "doublet", "C2H5⁺": "singlet", "C2H5⁻": "singlet"}, "in_ωB97M-V_eV": {"adiabatic ionisation energy": 7.99, "adiabatic electron affinity": -0.24}}], "thresholds": [{"bond dissociation energy at 0 K": "ScEt2(OH) → ScEt(OH) + C2H5", "eV": {"ωB97M-V": 2.84, "PBE0-D3(BJ)": 2.69, "r²SCAN-D4": 2.63, "B2GP-PLYP-D3(BJ)": 2.78, "CCSD(T)": 2.93}, "agreement": "They agree on its sign, and span 0.30 eV (11% of ωB97M-V's).", "of_which_eV": {"zero-point": -0.1, "spin–orbit": 0.0}}, {"dissociative ionisation": "e⁻ + ScEt2(OH) → ScEt(OH)⁺ + C2H5 + 2 e⁻", "eV": {"ωB97M-V": 8.4, "PBE0-D3(BJ)": 8.29, "r²SCAN-D4": 8.16, "B2GP-PLYP-D3(BJ)": 8.43, "CCSD(T)": 8.58}, "agreement": "They agree on its sign, and span 0.42 eV (5% of ωB97M-V's).", "of_which_eV": {"zero-point": -0.06, "spin–orbit": 0.0}, "dissociation_energy_of_ScEt2(OH)⁺_into_these_in_ωB97M-V_eV": 1.09}, {"dissociative ionisation": "e⁻ + ScEt2(OH) → ScEt(OH) + C2H5⁺ + 2 e⁻", "eV": {"ωB97M-V": 10.83, "PBE0-D3(BJ)": 10.86, "r²SCAN-D4": 10.92, "B2GP-PLYP-D3(BJ)": 10.87, "CCSD(T)": 11.02}, "agreement": "They agree on its sign, and span 0.19 eV (2% of ωB97M-V's).", "of_which_eV": {"zero-point": -0.07, "spin–orbit": 0.0}, "dissociation_energy_of_ScEt2(OH)⁺_into_these_in_ωB97M-V_eV": 3.52}, {"dissociative attachment": "e⁻ + ScEt2(OH) → ScEt(OH)⁻ + C2H5", "eV": {"ωB97M-V": 2.13, "PBE0-D3(BJ)": 2.06, "r²SCAN-D4": 2.1, "B2GP-PLYP-D3(BJ)": 2.07, "CCSD(T)": 2.02}, "agreement": "They agree on its sign, and span 0.11 eV (5% of ωB97M-V's).", "of_which_eV": {"zero-point": -0.14, "spin–orbit": 0.0}, "dissociation_energy_of_ScEt2(OH)⁻_into_these_in_ωB97M-V_eV": 2.37}, {"dissociative attachment": "e⁻ + ScEt2(OH) → ScEt(OH) + C2H5⁻", "eV": {"ωB97M-V": 3.08, "PBE0-D3(BJ)": 3.08, "r²SCAN-D4": 3.07, "B2GP-PLYP-D3(BJ)": 3.12, "CCSD(T)": 3.16}, "agreement": "They agree on its sign, and span 0.09 eV (3% of ωB97M-V's).", "of_which_eV": {"zero-point": -0.14, "spin–orbit": 0.0}, "dissociation_energy_of_ScEt2(OH)⁻_into_these_in_ωB97M-V_eV": 3.32}, {"ion pair": "e⁻ + ScEt2(OH) → ScEt(OH)⁺ + C2H5⁻ + e⁻", "eV": {"ωB97M-V": 8.65, "PBE0-D3(BJ)": 8.68, "r²SCAN-D4": 8.6, "B2GP-PLYP-D3(BJ)": 8.77, "CCSD(T)": 8.8}, "agreement": "They agree on its sign, and span 0.20 eV (2% of ωB97M-V's).", "of_which_eV": {"zero-point": -0.1, "spin–orbit": 0.0}}]}, {"parts": [{"species": "ScEt2", "name": "diethylscandium", "spins": {"ScEt2": "doublet", "ScEt2⁺": "singlet", "ScEt2⁻": "singlet"}, "in_ωB97M-V_eV": {"adiabatic ionisation energy, to ScEt2⁺ (rearranged)": 5.25, "adiabatic electron affinity": 0.75}, "notes": ["ScEt2⁺ has 2 new Sc–C contacts at a bonding distance (2.35 Å).", "In the search's def2-SVP, the lowest form with the neutral's bonds is a singlet 0.7 eV higher, which may not be a minimum."]}, {"species": "OH", "name": "hydroxyl radical", "spins": {"OH": "doublet", "OH⁺": "triplet", "OH⁻": "singlet"}, "in_ωB97M-V_eV": {"adiabatic ionisation energy": 12.98, "adiabatic electron affinity": 1.7}}], "thresholds": [{"bond dissociation energy at 0 K": "ScEt2(OH) → ScEt2 + OH", "eV": {"ωB97M-V": 5.68, "PBE0-D3(BJ)": 5.49, "r²SCAN-D4": 5.61, "B2GP-PLYP-D3(BJ)": 5.73, "CCSD(T)": 5.87}, "agreement": "They agree on its sign, and span 0.38 eV (7% of ωB97M-V's).", "of_which_eV": {"zero-point": -0.11, "spin–orbit": 0.0}}, {"dissociative ionisation": "e⁻ + ScEt2(OH) → ScEt2⁺ (rearranged) + OH + 2 e⁻", "eV": {"ωB97M-V": 10.93, "PBE0-D3(BJ)": 10.76, "r²SCAN-D4": 10.76, "B2GP-PLYP-D3(BJ)": 11.01, "CCSD(T)": 11.12}, "agreement": "They agree on its sign, and span 0.36 eV (3% of ωB97M-V's).", "of_which_eV": {"zero-point": -0.09, "spin–orbit": 0.0}, "dissociation_energy_of_ScEt2(OH)⁺_into_these_in_ωB97M-V_eV": 3.62}, {"dissociative ionisation": "e⁻ + ScEt2(OH) → ScEt2 + OH⁺ + 2 e⁻", "eV": {"ωB97M-V": 18.66, "PBE0-D3(BJ)": 18.45, "r²SCAN-D4": 18.6, "B2GP-PLYP-D3(BJ)": 18.66, "CCSD(T)": 18.79}, "agreement": "They agree on its sign, and span 0.34 eV (2% of ωB97M-V's).", "of_which_eV": {"zero-point": -0.16, "spin–orbit": 0.0}, "dissociation_energy_of_ScEt2(OH)⁺_into_these_in_ωB97M-V_eV": 11.35}, {"dissociative attachment": "e⁻ + ScEt2(OH) → ScEt2⁻ + OH", "eV": {"ωB97M-V": 4.93, "PBE0-D3(BJ)": 4.83, "r²SCAN-D4": 4.88, "B2GP-PLYP-D3(BJ)": 4.96, "CCSD(T)": 4.91}, "agreement": "They agree on its sign, and span 0.13 eV (3% of ωB97M-V's).", "of_which_eV": {"zero-point": -0.15, "spin–orbit": 0.0}, "dissociation_energy_of_ScEt2(OH)⁻_into_these_in_ωB97M-V_eV": 5.17}, {"dissociative attachment": "e⁻ + ScEt2(OH) → ScEt2 + OH⁻", "eV": {"ωB97M-V": 3.98, "PBE0-D3(BJ)": 3.91, "r²SCAN-D4": 4.0, "B2GP-PLYP-D3(BJ)": 4.0, "CCSD(T)": 4.09}, "agreement": "They agree on its sign, and span 0.18 eV (5% of ωB97M-V's).", "of_which_eV": {"zero-point": -0.11, "spin–orbit": 0.0}, "dissociation_energy_of_ScEt2(OH)⁻_into_these_in_ωB97M-V_eV": 4.22}, {"ion pair": "e⁻ + ScEt2(OH) → ScEt2⁺ (rearranged) + OH⁻ + e⁻", "eV": {"ωB97M-V": 9.23, "PBE0-D3(BJ)": 9.18, "r²SCAN-D4": 9.14, "B2GP-PLYP-D3(BJ)": 9.27, "CCSD(T)": 9.34}, "agreement": "They agree on its sign, and span 0.20 eV (2% of ωB97M-V's).", "of_which_eV": {"zero-point": -0.08, "spin–orbit": 0.0}}]}], "notes": ["In ωB97M-V the lowest dissociative ionisation here is e⁻ + ScEt2(OH) → ScEt(OH)⁺ + C2H5 + 2 e⁻, at 8.40 eV. It's the lowest in the other methods too.", "In ωB97M-V the lowest dissociative attachment here is e⁻ + ScEt2(OH) → ScEt(OH)⁻ + C2H5, at 2.13 eV. It's the lowest in the other methods too."]}, "structures": [{"species": "ScEt2(OH)", "spin": "singlet", "in_ωB97X-D3(BJ)": {"parts": [{"part": "Sc", "count": 1, "Hirshfeld_charge_e": 0.6}, {"part": "Et", "count": 2, "distances_Å": {"Sc–C": 2.17}, "Hirshfeld_charge_e": -0.16}, {"part": "OH", "count": 1, "distances_Å": {"Sc–O": 1.879}, "Hirshfeld_charge_e": -0.28}], "angles_degrees": {"C–Sc–C": [118], "C–Sc–O": [119, 120]}, "zero_point_energy_eV": 3.765, "atoms_Å": "Sc 0.000 0.000 0.000; C 0.587 -0.992 -2.303; C 0.639 -1.811 -1.010; H 0.049 0.006 -2.206; H 0.042 -1.459 -3.140; H 1.586 -0.702 -2.664; H -0.128 -2.604 -0.999; H 1.627 -2.265 -0.852; C -2.346 1.053 -0.171; C -1.973 0.027 0.903; H -1.588 1.147 -1.014; H -2.407 2.079 0.223; H -3.274 0.842 -0.726; H -2.521 -0.921 0.769; H -2.160 0.408 1.917; O 1.289 1.252 0.548; H 1.956 1.815 0.937"}}, {"species": "ScEt2(OH)⁺", "spin": "doublet", "⟨S²⟩_in_ωB97M-V": 0.75, "starts_relaxed": {"by the learned potential": 30, "by DFT": 3}, "in_ωB97X-D3(BJ)": {"parts": [{"part": "Sc", "count": 1, "Hirshfeld_charge_e": 0.74, "Hirshfeld_spin": 0.12}, {"part": "Et", "count": 1, "distances_Å": {"Sc–C": 2.097}, "Hirshfeld_charge_e": 0.03, "Hirshfeld_spin": 0.01}, {"part": "Et", "count": 1, "distances_Å": {"Sc–C": 2.51}, "Hirshfeld_charge_e": 0.43, "Hirshfeld_spin": 0.86}, {"part": "OH", "count": 1, "distances_Å": {"Sc–O": 1.817}, "Hirshfeld_charge_e": -0.19, "Hirshfeld_spin": 0.01}], "angles_degrees": {"C–Sc–C": [118], "C–Sc–O": [115, 122]}, "zero_point_energy_eV": 3.754, "atoms_Å": "Sc 0.000 0.000 0.000; C 0.735 2.332 0.467; C -0.724 1.892 0.539; H 0.965 2.959 -0.406; H 1.111 2.829 1.373; H 1.485 1.470 0.354; H -1.371 2.423 -0.172; H -1.141 1.976 1.556; C -1.486 -1.742 1.105; C -0.122 -1.826 1.718; H -1.971 -0.748 1.222; H -2.172 -2.431 1.636; H -1.517 -2.071 0.048; H 0.552 -2.645 1.440; H 0.082 -1.307 2.664; O -0.003 -0.348 -1.783; H -0.081 -0.364 -2.740"}}, {"species": "ScEt2(OH)⁻", "spin": "doublet", "⟨S²⟩_in_ωB97M-V": 0.75, "starts_relaxed": {"by the learned potential": 30, "by DFT": 3}, "in_ωB97X-D3(BJ)": {"parts": [{"part": "Sc", "count": 1, "Hirshfeld_charge_e": 0.14, "Hirshfeld_spin": 0.89}, {"part": "Et", "count": 2, "distances_Å": {"Sc–C": 2.252}, "Hirshfeld_charge_e": -0.4, "Hirshfeld_spin": 0.05}, {"part": "OH", "count": 1, "distances_Å": {"Sc–O": 1.923}, "Hirshfeld_charge_e": -0.34, "Hirshfeld_spin": 0.02}], "angles_degrees": {"C–Sc–C": [105], "C–Sc–O": [112]}, "zero_point_energy_eV": 3.715, "atoms_Å": "Sc 0.000 0.000 0.000; C -0.022 -0.922 -3.050; C 0.780 -0.005 -2.113; H -0.027 -1.967 -2.688; H 0.353 -0.957 -4.095; H -1.082 -0.613 -3.105; H 1.848 -0.311 -2.108; H 0.772 1.035 -2.502; C -3.081 0.371 1.002; C -2.237 -0.070 -0.202; H -2.845 1.410 1.295; H -2.872 -0.253 1.891; H -4.179 0.326 0.839; H -2.478 0.562 -1.084; H -2.513 -1.104 -0.502; O 0.578 1.546 0.987; H 1.007 1.884 1.772"}}], "notes_on_the_results": {"doubts": ["In the reference determinant of CCSD(T), ScEt2⁻ is a mixture of spins (⟨S²⟩ is 0.40, against 0.00 for a pure singlet), which makes CCSD(T) less sure."]}, "run_times": ["ωB97X-D3(BJ) relaxations of a neutral species, with its vibrations, and its single points in four functionals and with spin–orbit coupling, and its ions at that structure, its Hartree–Fock orbitals and its dipole in small fields, in PySCF (17 atoms): 684 s on 8 vCPUs (AMD EPYC).", "CCSD(T) in a quadruple-zeta basis, in PySCF, 11 runs (15 to 17 atoms): 229 to 4,968 s each on 16 vCPUs (AMD EPYC, Intel Xeon).", "search over the ions' shapes, conformers and spins, with the learned potential OrbMol-v2, 4 runs (7 to 17 atoms): 40 to 107 s each on 4 vCPUs (AMD EPYC).", "ωB97X-D3(BJ) relaxations of a cation, with its vibrations, and its single points in four functionals and with spin–orbit coupling, in PySCF (17 atoms): 624 s on 8 vCPUs (Intel Xeon).", "ωB97X-D3(BJ) relaxations of an anion, with its vibrations, and its single points in four functionals and with spin–orbit coupling, in PySCF (17 atoms): 1,019 s on 8 vCPUs (AMD EPYC).", "search over shapes, conformers and spins, with the learned potential OrbMol-v2 (10 atoms): 28 s on 4 vCPUs (AMD EPYC).", "ωB97X-D3(BJ) relaxations of a neutral species, with its vibrations, and its single points in four functionals and with spin–orbit coupling, and its ions at that structure, its Hartree–Fock orbitals and its dipole in small fields, in PySCF, 4 runs (2 to 15 atoms): 21 to 1,332 s each on 4 vCPUs (AMD EPYC).", "CCSD(T) in a quadruple-zeta basis, in PySCF, 6 runs (10 atoms): 107 to 749 s each on 8 vCPUs (AMD EPYC, Intel Xeon).", "ωB97X-D3(BJ) relaxations of a cation, with its vibrations, and its single points in four functionals and with spin–orbit coupling, in PySCF, 4 runs (2 to 15 atoms): 16 to 507 s each on 4 vCPUs (AMD EPYC).", "ωB97X-D3(BJ) relaxations of an anion, with its vibrations, and its single points in four functionals and with spin–orbit coupling, in PySCF, 4 runs (2 to 15 atoms): 16 to 1,573 s each on 4 vCPUs (AMD EPYC, Intel Xeon).", "CCSD(T) in a quadruple-zeta basis, in PySCF, 6 runs (2 to 7 atoms): 8 to 39 s each on 4 vCPUs (AMD EPYC)."]}